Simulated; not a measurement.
{"case": "Cl as an interstitial at the interface of In₀.₅Al₀.₅As on In₀.₅Ga₀.₅As(001)", "method": "The results below are calculated by density functional theory, and not measured. Each follows the name of its functional. The learned potential PET-MAD relaxed 143 starting structures. From its lowest, the roomiest holes, forms found in other regions and displacements of the best, r²SCAN in our DFT code (PAW, 500 eV, Gaussian smearing of 0.1 eV) relaxed 44 to 0.02 eV/Å on a shifted 3×3 k-mesh, and gave the listed sites' values on 7×7. The cell keeps the clean superlattice's size. HSE06, also in our DFT code, ran on the whole cell at r²SCAN's structures. Its value is its difference from r²SCAN on 2×2, added to r²SCAN's. Taking that on 2×2 with another shift instead moves the energies and shifts that are given by up to 0.08 eV. Band edges are the bulk crystal's in the same functional, placed in the cell by the potential at its atoms. A site has spin only where a moment is given, but HSE06 also allows it on the others that have no wide gap. Nothing has spin–orbit coupling.", "check_against_measurements": "Eight partition energies, of B, P and As between Si or Ge and SiGe and of Be and Zn at junctions on GaAs and InP, were compared with values worked out from measured concentrations, after scaling to the measured alloy where that differed. r²SCAN had the preferred side right in all eight and missed them by 0.05 eV (root mean square), and HSE06 by 0.07 eV, against 0.12 eV for guessing no preference. Arsenic was tested only against Ge, and the values on Si are means over two ordered alloys, of which that with 25% Ge gave P no preference. No measurement tested the segregation energies to the interface itself, the shifts, the offsets, any interstitial, any other dopant or host, or any other sort of junction.", "numerical_checks": "In 13 cases at such junctions, r²SCAN single points in VASP came within 0.02 eV of our DFT code's for one segregation energy each and any shift, and a finer k-mesh moved those by up to 0.02 eV. A longer search found no lower site for that energy. In eight more, with Li, Na, Cu, Br, Tl, Pb, Sc and Cd, r²SCAN in VASP came within 0.03 eV.", "limits": "This is one ordered interface at 0 K, with one dopant atom in each cell. It has no steps, dislocations, vacancies, clusters or second phases, which can dominate a real sample, and nothing tests whether so much of the dopant would dissolve.", "interface": "Calculated figures here are r²SCAN's, unless another method is named. The cell is a coherent (001) superlattice of 29 Å of In₀.₅Ga₀.₅As and 29 Å of In₀.₅Al₀.₅As, in the zinc-blende structure, at r²SCAN's lattice constant of In₀.₅Ga₀.₅As (a = 5.890 Å). The In₀.₅Al₀.₅As is stretched by 0.1% in the plane. The In₀.₅Ga₀.₅As is an ordered stand-in for the random alloy, in which every As has two In and two Ga neighbours. Its cations have the CuAu order, along an axis in the interface's plane. The In₀.₅Al₀.₅As is an ordered stand-in for the random alloy, in which every As has two In and two Al neighbours. Its cations have the CuAu order, along an axis in the interface's plane. The two crystals share a plane of As at each interface, which is counted with the crystal below it. The atoms and the period were relaxed in r²SCAN from the ideal lattice's sites. No intermixed or stepped interface was tried, and there are no dislocations.", "definitions": "The segregation energy is that of the cell with Cl on the lowest site found at the interface, less that with it on the lowest found in one side's interior, both as an interstitial. It is negative where the dopant prefers the interface, which reaches from about 3.7 Å under the boundary to 3.7 Å over it. The boundary is the height at which In₀.₅Ga₀.₅As, below, meets In₀.₅Al₀.₅As. The energies in sites count from that lowest site at the interface. Every cell is neutral and has one dopant, so in an interior too the dopants form a sheet. Its carriers can pass to the other side, 1 to 2 nm away, so that reference isn't a bulk crystal's at a set Fermi level. The shift is the rise that the dopant gives to the bands of In₀.₅Al₀.₅As against those of In₀.₅Ga₀.₅As, from the electrostatic potential at each side's deep atoms, followed along its slope to the boundary. Only one of the cell's two interfaces is doped. An offset is the edge of In₀.₅Al₀.₅As less that of In₀.₅Ga₀.₅As. It wasn't tried in place of In, Ga, As or Al, where it may lie lower.", "warnings": ["There is no value at a lower density, so how far the results are from a lone dopant's is untested.", "Some of these results are doubtful; see the notes after them."], "dopant_density_in_1e14_per_cm2": 1.44, "segregation_energy_eV": {"from the interior of In₀.₅Ga₀.₅As": {"r2SCAN": -0.18, "HSE06": -0.2}, "from the interior of In₀.₅Al₀.₅As": {"r2SCAN": -0.06, "HSE06": -0.05}}, "band_offset_shift_eV": {"r2SCAN": -0.04, "HSE06": -0.04}, "lowest_site_at_the_interface": {"relaxed_in": "r2SCAN", "place": "the interface", "sort": "as an interstitial", "height_over_the_boundary_A": 1.3, "neighbours": "1 Al at 2.15 Å", "largest_move_of_another_atom_A": 1.2, "moment_muB": {"r2SCAN": 1.0}}, "partition_energy_eV": {"inside In₀.₅Al₀.₅As less inside In₀.₅Ga₀.₅As": {"r2SCAN": -0.12, "HSE06": -0.15}}, "band_offsets_eV": {"r2SCAN": {"clean": {"valence": -0.21, "conduction": 0.67}, "doped": {"valence": -0.25, "conduction": 0.63}}, "HSE06": {"clean": {"valence": -0.21, "conduction": 0.61}, "doped": {"valence": -0.25, "conduction": 0.57}}}, "sites": [{"relaxed_in": "r2SCAN", "place": "the interior of In₀.₅Ga₀.₅As", "sort": "as an interstitial", "height_over_the_boundary_A": -16.4, "neighbours": "1 Ga at 2.24 Å, 1 As at 2.83 Å and 1 In at 2.91 Å", "largest_move_of_another_atom_A": 1.2, "moment_muB": {"r2SCAN": 1.0}, "counts_as_the_interface": false, "energy_eV": {"r2SCAN": 0.18}}, {"relaxed_in": "r2SCAN", "place": "the interior of In₀.₅Ga₀.₅As", "sort": "as an interstitial", "height_over_the_boundary_A": -16.0, "neighbours": "1 Ga at 2.24 Å, 1 As at 2.83 Å and 1 In at 2.91 Å", "largest_move_of_another_atom_A": 1.2, "moment_muB": {"r2SCAN": 1.0}, "counts_as_the_interface": false, "energy_eV": {"r2SCAN": 0.18, "HSE06": 0.2}}, {"relaxed_in": "r2SCAN", "place": "the interface", "sort": "as an interstitial", "height_over_the_boundary_A": -1.7, "neighbours": "1 Ga at 2.23 Å, 1 As at 2.82 Å and 1 In at 2.90 Å", "largest_move_of_another_atom_A": 1.2, "moment_muB": {"r2SCAN": 1.0}, "counts_as_the_interface": true, "energy_eV": {"r2SCAN": 0.22}, "band_offset_shift_eV": {"r2SCAN": -0.08}}, {"relaxed_in": "r2SCAN", "place": "the interface", "sort": "as an interstitial", "height_over_the_boundary_A": 1.3, "neighbours": "1 Al at 2.15 Å", "largest_move_of_another_atom_A": 1.2, "moment_muB": {"r2SCAN": 1.0}, "counts_as_the_interface": true, "energy_eV": {"r2SCAN": 0.0, "HSE06": 0.0}, "band_offset_shift_eV": {"r2SCAN": -0.04, "HSE06": -0.04}}, {"relaxed_in": "r2SCAN", "place": "the interface", "sort": "as an interstitial", "height_over_the_boundary_A": 1.6, "neighbours": "1 Al at 2.15 Å", "largest_move_of_another_atom_A": 1.2, "moment_muB": {"r2SCAN": 1.0}, "counts_as_the_interface": true, "energy_eV": {"r2SCAN": 0.02}, "band_offset_shift_eV": {"r2SCAN": 0.05}}, {"relaxed_in": "r2SCAN", "place": "the interface", "sort": "as an interstitial", "height_over_the_boundary_A": 4.2, "neighbours": "1 Al at 2.15 Å", "largest_move_of_another_atom_A": 1.2, "moment_muB": {"r2SCAN": 1.0}, "counts_as_the_interface": true, "energy_eV": {"r2SCAN": 0.01, "HSE06": 0.01}, "band_offset_shift_eV": {"r2SCAN": -0.03, "HSE06": -0.03}}, {"relaxed_in": "r2SCAN", "place": "the interior of In₀.₅Al₀.₅As", "sort": "as an interstitial", "height_over_the_boundary_A": 13.1, "neighbours": "1 Al at 2.14 Å", "largest_move_of_another_atom_A": 1.2, "moment_muB": {"r2SCAN": 1.0}, "counts_as_the_interface": false, "energy_eV": {"r2SCAN": 0.06, "HSE06": 0.05}}], "change_in_an_electrons_potential_energy": {"about": "In r²SCAN, with the dopant on that lowest site: the median over the other atoms in slices of 4 Å, against the deep atoms of In₀.₅Ga₀.₅As.", "height_over_the_boundary_A": [-26, -22, -18, -14, -10, -6, -2, 1, 6, 10, 14, 18, 22, 26, 29], "eV": [-0.01, -0.01, 0.0, 0.0, 0.0, 0.0, -0.04, -0.08, -0.04, -0.02, -0.02, -0.02, -0.01, -0.01, -0.01]}, "structures": {"about": "Cartesian positions in Å, both relaxed in r²SCAN. The doped one has the lowest site at the interface, and began with the dopant in a hole of the clean one. Atoms count from 1.", "cell": [[8.3297, 0.0, 0.0], [0.0, 8.3297, 0.0], [0.0, 0.0, 58.8056]], "boundary_z": 28.64, "clean": ["In -0.001 0.000 0.704", "In 4.164 4.165 0.704", "Ga 4.164 0.000 0.711", "Ga -0.001 4.165 0.711", "As 2.163 -0.084 2.178", "As 6.328 4.081 2.178", "As 6.165 0.085 2.178", "As 2.000 4.249 2.178", "In 2.082 2.082 3.646", "In 6.247 6.247 3.646", "Ga 2.082 6.247 3.648", "Ga 6.247 2.082 3.648", "As 4.247 1.999 5.118", "As 0.082 6.164 5.118", "As 4.082 6.330 5.118", "As -0.083 2.166 5.118", "In -0.001 0.000 6.588", "In 4.164 4.165 6.588", "Ga 4.164 0.000 6.588", "Ga -0.001 4.165 6.588", "As 2.165 -0.083 8.059", "As 6.330 4.082 8.059", "As 6.164 0.083 8.059", "As 1.999 4.248 8.059", "In 2.082 2.082 9.529", "In 6.247 6.247 9.529", "Ga 2.082 6.247 9.529", "Ga 6.247 2.082 9.529", "As 4.247 1.999 11.000", "As 0.082 6.164 11.000", "As 4.081 6.330 11.000", "As -0.084 2.165 11.000", "In 0.000 0.000 12.470", "In 4.164 4.165 12.470", "Ga 4.164 0.000 12.470", "Ga -0.001 4.165 12.470", "As 2.165 -0.083 13.941", "As 6.330 4.082 13.941", "As 6.164 0.083 13.941", "As 1.999 4.248 13.941", "In 2.082 2.082 15.411", "In 6.247 6.247 15.411", "Ga 2.082 6.247 15.411", "Ga 6.247 2.082 15.411", "As 4.247 1.999 16.882", "As 0.082 6.164 16.882", "As 4.081 6.330 16.882", "As -0.084 2.165 16.882", "In -0.001 0.000 18.353", "In 4.164 4.165 18.353", "Ga 4.164 0.000 18.352", "Ga -0.001 4.165 18.352", "As 2.165 -0.083 19.823", "As 6.330 4.082 19.823", "As 6.164 0.083 19.823", "As 1.999 4.248 19.823", "In 2.082 2.083 21.294", "In 6.247 6.247 21.294", "Ga 2.082 6.247 21.293", "Ga 6.247 2.082 21.293", "As 4.248 2.000 22.764", "As 0.083 6.165 22.764", "As 4.081 6.330 22.764", "As -0.084 2.165 22.764", "In -0.001 0.000 24.235", "In 4.164 4.165 24.235", "Ga 4.164 0.000 24.233", "Ga -0.001 4.165 24.233", "As 2.166 -0.081 25.704", "As 6.331 4.083 25.704", "As 6.162 0.082 25.704", "As 1.997 4.246 25.704", "In 2.082 2.083 27.178", "In 6.247 6.247 27.178", "Ga 2.082 6.247 27.171", "Ga 6.247 2.082 27.170", "As 4.251 1.997 28.646", "As 0.086 6.162 28.646", "As 4.077 6.333 28.646", "As -0.088 2.168 28.646", "In -0.001 0.000 30.116", "In 4.164 4.165 30.116", "Al 4.164 0.000 30.113", "Al -0.001 4.165 30.113", "As 2.172 -0.088 31.584", "As 6.337 4.077 31.584", "As 6.156 0.088 31.584", "As 1.992 4.253 31.585", "In 2.082 2.082 33.056", "In 6.247 6.247 33.056", "Al 2.082 6.247 33.054", "Al 6.247 2.082 33.054", "As 4.254 1.994 34.525", "As 0.089 6.158 34.525", "As 4.074 6.337 34.525", "As -0.091 2.172 34.525", "In -0.001 0.000 35.995", "In 4.164 4.165 35.995", "Al 4.164 0.000 35.994", "Al -0.001 4.165 35.994", "As 2.171 -0.089 37.464", "As 6.336 4.076 37.464", "As 6.157 0.089 37.465", "As 1.992 4.254 37.465", "In 2.082 2.083 38.934", "In 6.247 6.247 38.934", "Al 2.082 6.248 38.934", "Al 6.247 2.083 38.934", "As 4.254 1.994 40.404", "As 0.089 6.158 40.404", "As 4.075 6.337 40.404", "As -0.090 2.172 40.404", "In -0.001 0.000 41.874", "In 4.164 4.165 41.874", "Al 4.164 0.000 41.874", "Al -0.001 4.165 41.874", "As 2.171 -0.089 43.344", "As 6.336 4.076 43.344", "As 6.157 0.090 43.344", "As 1.993 4.254 43.344", "In 2.082 2.083 44.813", "In 6.247 6.248 44.813", "Al 2.082 6.248 44.814", "Al 6.247 2.083 44.814", "As 4.253 1.993 46.283", "As 0.089 6.158 46.283", "As 4.075 6.337 46.283", "As -0.090 2.172 46.283", "In -0.001 0.000 47.753", "In 4.164 4.165 47.753", "Al 4.164 0.000 47.753", "Al -0.001 4.165 47.753", "As 2.171 -0.089 49.223", "As 6.336 4.076 49.223", "As 6.158 0.090 49.223", "As 1.993 4.255 49.223", "In 2.082 2.083 50.692", "In 6.247 6.248 50.692", "Al 2.082 6.248 50.693", "Al 6.247 2.083 50.693", "As 4.253 1.993 52.163", "As 0.088 6.158 52.163", "As 4.075 6.337 52.163", "As -0.090 2.172 52.163", "In -0.001 0.000 53.631", "In 4.164 4.165 53.631", "Al 4.164 0.000 53.634", "Al -0.001 4.165 53.634", "As 2.170 -0.090 55.103", "As 6.334 4.075 55.103", "As 6.159 0.090 55.103", "As 1.994 4.255 55.103", "In 2.082 2.083 56.571", "In 6.247 6.248 56.571", "Al 2.082 6.248 56.575", "Al 6.247 2.083 56.575", "As 4.250 1.996 58.042", "As 0.085 6.160 58.042", "As 4.079 6.334 58.042", "As -0.086 2.170 58.042"], "doped": ["In 0.004 0.002 0.704", "In 4.169 4.166 0.703", "Ga 4.168 -0.001 0.711", "Ga 0.003 4.164 0.711", "As 2.166 -0.099 2.171", "As 6.330 4.066 2.171", "As 6.167 0.070 2.170", "As 2.002 4.235 2.170", "In 2.078 2.065 3.633", "In 6.242 6.230 3.633", "Ga 2.077 6.228 3.635", "Ga 6.241 2.063 3.635", "As 4.241 1.965 5.099", "As 0.075 6.130 5.098", "As 4.075 6.297 5.098", "As -0.090 2.132 5.096", "In -0.014 -0.036 6.561", "In 4.151 4.128 6.562", "Ga 4.150 -0.038 6.563", "Ga -0.015 4.126 6.561", "As 2.149 -0.135 8.026", "As 6.315 4.028 8.026", "As 6.149 0.031 8.025", "As 1.982 4.195 8.024", "In 2.059 2.028 9.491", "In 6.226 6.192 9.489", "Ga 2.058 6.189 9.488", "Ga 6.225 2.025 9.491", "As 4.223 1.928 10.954", "As 0.059 6.092 10.955", "As 4.057 6.257 10.948", "As -0.108 2.095 10.956", "In -0.031 -0.075 12.420", "In 4.133 4.093 12.417", "Ga 4.132 -0.080 12.412", "Ga -0.032 4.090 12.421", "As 2.136 -0.177 13.880", "As 6.295 3.994 13.884", "As 6.127 -0.011 13.877", "As 1.968 4.160 13.884", "In 2.050 1.986 15.341", "In 6.205 6.157 15.351", "Ga 2.044 6.154 15.352", "Ga 6.201 1.984 15.338", "As 4.208 1.891 16.815", "As 0.041 6.058 16.813", "As 4.041 6.226 16.822", "As -0.127 2.045 16.788", "In -0.050 -0.105 18.276", "In 4.118 4.053 18.283", "Ga 4.117 -0.107 18.289", "Ga -0.051 4.034 18.247", "As 2.109 -0.197 19.748", "As 6.297 3.939 19.728", "As 6.121 -0.034 19.753", "As 1.930 4.104 19.719", "In 2.026 1.964 21.226", "In 6.225 6.102 21.180", "Ga 1.994 6.100 21.167", "Ga 6.200 1.961 21.228", "As 4.195 1.850 22.686", "As 0.030 6.047 22.688", "As 4.016 6.106 22.566", "As -0.133 2.044 22.714", "In -0.057 -0.127 24.190", "In 4.091 4.030 24.152", "Ga 4.100 -0.259 24.006", "Ga -0.060 4.055 24.168", "As 2.190 -0.275 25.544", "As 6.254 4.010 25.631", "As 6.015 -0.103 25.533", "As 1.940 4.150 25.659", "In 2.082 1.911 26.990", "In 6.222 6.159 27.161", "Ga 2.086 6.152 27.149", "Ga 6.013 1.954 26.968", "As 4.165 2.019 28.627", "As 0.091 5.919 28.635", "As 4.071 6.361 28.650", "As -0.263 1.071 27.813", "In -0.019 -0.227 30.112", "In 4.192 4.222 30.142", "Al 4.155 0.044 30.137", "Al 0.188 4.502 30.595", "As 2.180 0.010 31.643", "As 6.347 4.226 31.697", "As 6.181 0.212 31.592", "As 2.251 4.565 31.915", "In 2.146 2.221 33.106", "In 6.285 6.422 33.153", "Al 2.251 6.523 33.309", "Al 6.317 2.199 33.120", "As 4.322 2.102 34.595", "As 0.150 6.317 34.616", "As 4.220 6.535 34.745", "As -0.023 2.301 34.588", "In 0.061 0.150 36.090", "In 4.239 4.275 36.074", "Al 4.269 0.190 36.163", "Al 0.062 4.302 36.062", "As 2.233 0.054 37.562", "As 6.409 4.197 37.547", "As 6.257 0.248 37.605", "As 2.057 4.380 37.530", "In 2.138 2.223 39.024", "In 6.312 6.368 39.015", "Al 2.144 6.372 39.006", "Al 6.325 2.232 39.052", "As 4.312 2.117 40.487", "As 0.154 6.268 40.479", "As 4.135 6.450 40.474", "As -0.017 2.299 40.508", "In 0.058 0.108 41.946", "In 4.218 4.284 41.952", "Al 4.219 0.112 41.942", "Al 0.061 4.287 41.964", "As 2.227 0.007 43.411", "As 6.389 4.178 43.416", "As 6.211 0.187 43.406", "As 2.051 4.358 43.423", "In 2.131 2.176 44.876", "In 6.293 6.347 44.879", "Al 2.132 6.346 44.883", "Al 6.294 2.176 44.873", "As 4.301 2.072 46.339", "As 0.134 6.240 46.342", "As 4.123 6.419 46.344", "As -0.044 2.251 46.337", "In 0.038 0.079 47.805", "In 4.204 4.241 47.803", "Al 4.204 0.078 47.807", "Al 0.038 4.241 47.802", "As 2.208 -0.027 49.269", "As 6.374 4.136 49.267", "As 6.196 0.152 49.269", "As 2.030 4.315 49.265", "In 2.112 2.142 50.731", "In 6.278 6.306 50.730", "Al 2.112 6.304 50.730", "Al 6.277 2.140 50.732", "As 4.282 2.035 52.195", "As 0.117 6.199 52.194", "As 4.104 6.379 52.193", "As -0.061 2.215 52.195", "In 0.021 0.040 53.656", "In 4.186 4.205 53.657", "Al 4.185 0.038 53.659", "Al 0.021 4.203 53.660", "As 2.190 -0.067 55.122", "As 6.354 4.098 55.122", "As 6.179 0.113 55.121", "As 2.014 4.278 55.122", "In 2.095 2.103 56.584", "In 6.260 6.268 56.584", "Al 2.094 6.266 56.587", "Al 6.259 2.101 56.587", "As 4.261 1.999 58.048", "As 0.096 6.164 58.048", "As 4.090 6.339 58.047", "As -0.075 2.174 58.047", "Cl 0.853 2.576 29.922"]}, "notes_on_the_results": {"warnings": ["A form of the main sites' sort that r²SCAN puts up to 0.4 eV lower was set aside, in which an atom beside Cl bonds to one beside its copy in the next cell. Where such forms were tried in a wider cell of bulk-like Si, they didn't survive."]}, "run_times": ["r²SCAN relaxation in our DFT code, 46 runs (160 to 161 atoms): 386 to 1,121 s each on 16 vCPUs (AMD EPYC, Intel Xeon).", "search of the dopant's sites with the learned potential PET-MAD (160 atoms): 318 s on 16 vCPUs (AMD EPYC).", "r²SCAN relaxation in our DFT code, 10 runs (161 atoms): 424 to 2,526 s each on 32 vCPUs (AMD EPYC).", "r²SCAN single point in our DFT code, 7 runs (161 atoms): 462 to 902 s each on 60 vCPUs (AMD EPYC, Intel Xeon).", "r²SCAN single point in our DFT code, 5 runs (160 to 161 atoms): 236 to 382 s each on 32 vCPUs (AMD EPYC).", "HSE06 single point in our DFT code, 2 runs (160 atoms): 187 to 209 s each on 32 vCPUs (AMD EPYC).", "HSE06 single point in our DFT code, 8 runs (161 atoms): 224 to 476 s each on 60 vCPUs (AMD EPYC, Intel Xeon).", "r²SCAN single point in our DFT code, 10 runs (160 to 161 atoms): 124 to 262 s each on 16 vCPUs (AMD EPYC, Intel Xeon).", "r²SCAN band edges of a bulk crystal in our DFT code, 4 runs (8 atoms): 7 to 19 s each on 16 vCPUs (AMD EPYC).", "HSE06 band edges of a bulk crystal in our DFT code, 2 runs (8 atoms): 29 to 33 s each on 16 vCPUs (AMD EPYC)."]}